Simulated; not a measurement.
{"formula": "Y11Co4Al9", "space_group": "Cmmm", "property": "plasma frequency and Fermi velocity", "method": {"name": "r²SCAN", "program": "The DFT code and BoltzTraP2 26.3.1", "known_error": "In our tests on 28 metals, its plasma frequencies missed the measured ones by 13% in the median and were mostly too high, most of all in the magnets Fe and FeSn, at 1.7 and 2.6 times the measured."}, "notes": ["BoltzTraP2 interpolated the bands from 560 irreducible k-points. The sums over the Fermi surface are at 300 K, without spin–orbit coupling. The plasma frequency is Drude's, unscreened. All electrons are taken to have one mean free path λ, which isn't calculated. Correlations that make electrons heavier are left out.", "These are the figures of the magnetic order that is given, and can change much with that order.", "The remaining notes are on the crystal's structure and ground state.", "r²SCAN puts the magnetic metals Cr, Fe and Co too low in energy beside many of their compounds, so one that has been made can seem unstable, most of all where that element is among its competing phases.", "r²SCAN can give a metal moments that are too large, or that the real one lacks, and can choose the wrong order."], "caution": "The crystal's structure or ground state is in some doubt; see the notes after the results.", "structure": {"cell": {"a": 13.981, "b": 20.946, "c": 3.55}, "sites": [["Y", "2a", 0, 0, 0], ["Y", "4g", 0.3101, 0, 0], ["Y", "4i", 0, 0.165, 0], ["Y", "4i", 0, 0.3756, 0], ["Y", "8p", 0.2419, 0.1712, 0], ["Co", "8q", 0.1568, 0.3983, 0.5], ["Al", "2c", 0.5, 0, 0.5], ["Al", "8q", 0.0995, 0.2701, 0.5], ["Al", "8q", 0.1531, 0.068, 0.5]], "relaxed_in": "r²SCAN", "starting_structure": "a calculated one from the Alexandria database"}, "values": {"plasma_frequency_eV": 2.33, "rms_fermi_velocity_1e5_m_per_s": 3.07, "resistivity_times_mean_free_path_1e-16_ohm_m2": 31.1, "lowest_plasma_frequency_eV": 1.09, "highest_plasma_frequency_eV": 3.5, "resistivity_times_mean_free_path_along_best_axis_1e-16_ohm_m2": 14.9, "resistivity_times_mean_free_path_along_worst_axis_1e-16_ohm_m2": 103}, "ground_state": {"method": "r²SCAN", "program": "dft", "energy_above_hull_meV_per_atom": 23, "magnetic_order": "antiferromagnetic", "kind_of_order_is_decided_in_this_method": false}, "notes_on_the_results": {"notes": ["The plasma frequency is 3.50 eV along c, 1.68 along a and 1.09 along b, with a root mean square of 2.33. On their own k-mesh, these sums have 0.48 states per eV and atom at the Fermi level.", "The resistivity times λ is 14.9 × 10⁻¹⁶ Ω m² along c, 50.6 along a and 103 along b, with a harmonic mean of 31.1.", "The remaining notes are on the crystal's structure and ground state.", "The magnetic order is undecided, since the lowest states are too close to rank with confidence."]}, "run_times": {"this_property": ["r²SCAN single point with band energies, 8 runs (24 atoms, 168 k-points, spin-polarised): from 83 s (bands at 36 k-points) to 7.0 min (bands at 320 k-points) on 16 vCPUs (Intel Xeon), summing to 33 min.", "BoltzTraP2, band interpolation and Boltzmann transport, 4 runs (24 atoms, 26 bands): from 5 s (36 irreducible k-points) to 11 s (560 irreducible k-points) on 4 vCPUs, summing to 27 s.", "Together these used 8.8 vCPU-hours."]}}